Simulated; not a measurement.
{"step": "Ta(NH)Cl4* → TaNCl4* + H*", "face": "ε-TaN(10-11)", "about": "Part of a network of reactions for the thermal atomic layer deposition of TaN on itself. The slab was cut from the crystal at rev-vdW-DF2's lattice (a = 5.210, c = 2.913 Å), and is 9.2 Å thick, with its lowest 58% of atoms held and N outermost. In rev-vdW-DF2 it had the lowest surface energy of 12 endings with the film's own formula, of 4 low-index faces that aren't polar, each in its smallest cell. In rev-vdW-DF2's tests of this slab with Cl, CO and an adatom, a finer k-mesh than the energies' moved an energy of adsorption by up to 0.02 eV (0.7%), a wider cell (where the site was the same) by 0.006 eV (0.3%), and more held layers by 0.03 eV (1.1%), where the percentages are of those energies' mean size. Vibrations are taken on a rigid slab, so by the reduced mass the stretch of a bond to one of its N, other than H's, can be a quarter or more too low. The film is taken to be this form of the crystal, though it may grow in another, or be amorphous.", "method": "Plane-wave PAW DFT in our DFT code. rev-vdW-DF2 made the structures and vibrations, from starts that learned potentials proposed, and r²SCAN+rVV10, optB88-vdW and RPBE are single points on those structures. optB88-vdW is close kin to rev-vdW-DF2, so their agreement shows little, and RPBE has no dispersion, so it binds large fragments too weakly. A star marks what is adsorbed. Each fragment is alone in its cell on a clean face, where a film that grows is crowded and rough. Energies are electronic, with no zero-point energy unless they say so. The slab is Ta48N48, with its lowest 56 atoms held, in a cell of 1.12 nm² by 27.5 Å, with a dipole correction. Its k-mesh is 2×2 shifted for structures and 3×3 shifted for energies, which are extrapolated from a Gaussian smearing of 0.2 eV. Each energy had a search for lower electronic states. rev-vdW-DF2's also tested for a magnet, and the other methods have spin only where it found one. Wavenumbers are with the slab held still, so by the reduced mass the stretch of a bond to one of its atoms is too low, by up to about half where that atom is much the lighter. Reactants and products are each at their lowest found, and apart, from runs that aren't among those timed here. Atoms count as bonded within 1.22 times the sum of their covalent radii plus 0.1 Å, and hollows of different stacking aren't told apart.", "search": "The learned potential PET-MAD began 18 scans and 40 guesses with the bonds half made, and refined the lowest, which it also tried at 24 other places. Another learned potential climbed from 32 copies of the lowest tops. A second search began from a low pose of Ta(NH)Cl4* that DFT had relaxed, and DFT also tried pulling that apart. DFT tried 3 of the lowest paths, and a lower one may exist. Moves between sites and conformers are taken to be faster than the step. One calculator jumped between all these structures, which is the likely cause of any warning on its trajectory's energy.", "known_errors": ["Against 15 barriers of small molecules on Ru, Rh, Ir and NiAl, derived from measurements (three are those of functionals that match molecular beams, one of them RPBE), the mean absolute error was 0.41 eV (46% of the mean size) in rev-vdW-DF2, 0.50 (55%) in r²SCAN+rVV10, 0.35 (39%) in optB88-vdW and 0.16 (18%) in RPBE. On average rev-vdW-DF2 put the 7 from the gas 0.56 eV (77%) too low, the 5 splittings on the surface 0.29 eV (31%) too low and the 3 recombinations 0.28 eV (22%) too high. In rev-vdW-DF2, 29 differences between them of over 0.2 eV (0.87 on average) were 58% off, and 86% had the right sign. So rev-vdW-DF2 missed our pass mark (0.2 eV and 25%, with differences under 50% off and 85% right in sign). RPBE met it. Trends between faces are barely tested. No measured case had a halogen, a precursor or a large ligand, or was on Mo or a silicide.", "In all 26 whole reactions that were checked against tabulated enthalpies (of metal halides, carbonyls and RuO₄), all four methods put the way from the gaseous precursor to the film too far uphill, by a mean 1.6 to 1.9 eV a molecule (47% to 57% of the mean size). Their spread doesn't show this error, and how it's shared among the steps is unknown.", "A random 162 steps were searched again on PET-MAD alone, about three times as hard and from another seed. In rev-vdW-DF2 its top was over 0.1 eV lower (about 14% of a typical barrier) in 24, and that much higher in 11. Only 10 of the lower ones were converged saddles that lead to the products, and those were at most 0.5 eV lower.", "As a test of the program alone, VASP made r²SCAN+rVV10 single points on the same structures for 1099 steps of smaller fragments without spin. Its barriers differed from our DFT code's by a mean 0.004 eV (0.6% of their mean size), and by at most 0.03."], "outcome": "The top is a saddle that was converged on DFT's forces, with a negative curvature along its mode. DFT relaxations from its two sides gave the structures before and after it. Those could stop at 0.05 eV/Å, so either may be a shelf and no true minimum.", "top_above_the_reactants_eV": {"r²SCAN+rVV10": 1.97, "optB88-vdW": 2.02}, "reaction_energy_eV": {"r²SCAN+rVV10": 0.34, "optB88-vdW": 0.24, "RPBE": 0.01, "signs": "too near zero to tell"}, "rates": {"about": "By transition-state theory, at kT/h over the highest in free energy of the top and the two sides, with no tunnelling, diffusion or count of equivalent paths. Where two fragments meet, a constant is per site, and is to be multiplied by both coverages. The adsorbate's atoms vibrate harmonically on a rigid slab, with imaginary modes and those under 50 cm⁻¹ raised to that, which understates the entropy of what is loosely bound.", "°C": [200, 300, 400], "forward": {"rev-vdW-DF2_zero_point_change_to_the_top_eV": -0.1, "rev-vdW-DF2_prefactor_over_the_top_at_300_°C_per_s": "2.0e+12", "log10_rate_constant_per_s": {"rev-vdW-DF2": [-6.9, -3.5, -1.2], "r²SCAN+rVV10": [-7.6, -4.1, -1.7], "optB88-vdW": [-8.1, -4.5, -2.0], "RPBE": [-7.0, -3.6, -1.2], "range": [1.2, 1.0, 0.8], "range_without_RPBE": [1.2, 1.0, 0.8]}}, "backward": {"rev-vdW-DF2_zero_point_change_to_the_top_eV": -0.01, "rev-vdW-DF2_prefactor_over_the_top_at_300_°C_per_s": "7.6e+11", "log10_rate_constant_per_s": {"rev-vdW-DF2": [-5.2, -2.2, -0.1], "r²SCAN+rVV10": [-5.4, -2.4, -0.2], "optB88-vdW": [-7.0, -3.7, -1.4], "RPBE": [-8.3, -4.8, -2.3], "range": [3.1, 2.6, 2.2], "range_without_RPBE": [1.8, 1.5, 1.3]}}}, "in_rev-vdW-DF2": {"apart": {"Ta(NH)Cl4*": "Ta to 1 N and 2 Ta; Cl to 1 Ta (×3); N to 2 Ta", "TaNCl4*": "Ta to 1 Ta; Cl to 1 Ta (×2); N to 2 Ta", "H*": "H to 2 Ta"}, "along_the_path": {"before": {"eV_against_the_top_on_the_structures_mesh": -1.32, "parting_N6–H7_Å": 1.03, "bonded": "Ta to 4 Ta; Cl to 1 Ta (×2); N to 2 Ta"}, "top": {"eV_against_the_top_on_the_structures_mesh": 0.0, "parting_N6–H7_Å": 1.39, "bonded": "Ta to 4 Ta; Cl to 1 Ta (×3); N to 2 Ta; H to 1 N and 1 Ta"}, "after": {"eV_against_the_top_on_the_structures_mesh": -0.44, "parting_N6–H7_Å": 2.35, "bonded": "Ta to 4 Ta; Cl to 1 Ta (×3); N to 2 Ta; H to 1 N"}}, "at_the_top": {"bonds_to_the_slab_Å": {"Ta1–Ta(s)": [3.09, 3.2, 3.23, 3.37], "Cl2–Ta(s)": [2.67], "Cl3–Ta(s)": [2.44], "Cl5–Ta(s)": [2.53], "N6–Ta(s)": [2.07, 2.17], "H7–N(s)": [1.28], "H7–Ta(s)": [2.08]}, "own_bonds_Å": {"Ta1–Cl2": 2.42, "Ta1–Cl3": 2.6, "Ta1–Cl4": 2.33, "Ta1–Cl5": 2.54}, "bader_charge_e": -1.39, "bader_charges_e": {"Ta1": 1.93, "Cl2": -0.57, "Cl3": -0.6, "Cl4": -0.55, "Cl5": -0.58, "N6": -1.46, "H7": 0.43}, "work_function_eV": {"clean": 4.28, "with_it": 5.12}, "d_band_centre_of_the_bonded_atoms_when_clean_eV": 0.9, "largest_move_of_a_slab_atom_Å": 0.2, "wavenumbers_cm-1": "1436i 36 57 79 86 103 123 136 151 170 192 212 266 286 304 346 463 536 767 1143 1399"}}, "doubts": ["Some of these results are doubtful; see the notes after them."], "notes_on_the_results": {"doubts": ["Ta(NH)Cl4* is 0.61 eV higher in rev-vdW-DF2 in the lowest pose found with no bond past the usual limit."]}, "run_times": ["a search for a fragment's poses with the learned potential PET-MAD (103 atoms): 798 s on 16 vCPUs (AMD EPYC).", "a search for a step's saddles with the learned potential PET-MAD, 2 runs (103 atoms): 745 to 1,430 s each on 16 vCPUs (AMD EPYC, Intel Xeon).", "rev-vdW-DF2 search for a saddle and its ends in our DFT code, with the learned potential PET-MAD choosing the steps, 3 runs (103 atoms): 1,600 to 3,812 s each on 16 vCPUs (AMD EPYC, Intel Xeon).", "rev-vdW-DF2 relaxation of a slab in our DFT code (96 atoms): 72 s on 16 vCPUs (AMD EPYC).", "rev-vdW-DF2 single point on a slab in our DFT code, with a search for lower electronic states, 3 runs (96 to 103 atoms): 88 to 773 s each on 16 vCPUs (AMD EPYC, Intel Xeon).", "r²SCAN+rVV10 single point on a slab in our DFT code, with a search for lower electronic states, 2 runs (96 to 103 atoms): 280 to 841 s each on 16 vCPUs (AMD EPYC, Intel Xeon).", "optB88-vdW single point on a slab in our DFT code, with a search for lower electronic states, 2 runs (96 to 103 atoms): 99 to 127 s each on 16 vCPUs (AMD EPYC, Intel Xeon).", "RPBE single point on a slab in our DFT code, with a search for lower electronic states, 2 runs (96 to 103 atoms): 91 to 103 s each on 16 vCPUs (AMD EPYC, Intel Xeon).", "searches for saddles and their ends with a learned potential, and not DFT (103 atoms): 13 s on one shared H100.", "rev-vdW-DF2 force constants of an adsorbate by finite differences in our DFT code, 2 runs (103 atoms): 429 to 840 s each on 16 vCPUs (AMD EPYC, Intel Xeon)."]}